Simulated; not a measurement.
{"formula": "InSeS", "space_group": "P2_1/c", "property": "Seebeck coefficient against doping and temperature", "of": {"carriers": "electrons"}, "method": {"name": "Boltzmann equation at a constant relaxation time, on HSE06's bands with spin–orbit coupling, as our own script fitted them to its levels and r²SCAN's", "program": "The DFT code and BoltzTraP2 26.3.1", "known_error": "In our only tests with gaps over 1 eV in r²SCAN, on three oxides and TiCoSb, whose gaps reach 2.2 eV, it fell short of all 14 measured coefficients, typically by a third. Our checks add no k-points between the lines that a note describes, so a value can occasionally be off by several times what they show, above all where many bands cross near an edge, as in a supercell."}, "notes": ["Each mass is that of one parabolic band with as many electrons and the same conductivity or Seebeck coefficient.", "The values without an axis are for grains of all orientations side by side. In so low a symmetry the axes are the conductivity's principal ones, which are found anew at each doping and temperature.", "While one sign of carrier conducts, the coefficient depends on how the relaxation time changes with energy, and not on its length. The second set of values has scattering in proportion to the density of states, which in doped crystals missed measurements by more, nearly always falling short, and sometimes had the wrong sign.", "The highest power factor is sought among the dopings of 10¹⁷ to 10²¹ per cm³ that give the coefficient the carriers' own sign, and leave the Fermi level within 0.5 eV of the gap.", "Doping only moves the Fermi level in the static crystal's bands, which is crude at 10²¹ per cm³. Phonon drag and polarons are left out, and whether the crystal can be so doped or so heated isn't calculated.", "The remaining notes are on the crystal's structure and ground state.", "The gap in r²SCAN+rVV10 is typically 20 to 30% too narrow, by our tests."], "structure": {"cell": {"a": 5.402, "b": 8.576, "c": 6.69, "beta": 91.77}, "sites": [["In", "4e", 0.0271, 0.0781, 0.2452], ["Se", "4e", 0.3508, 0.5966, 0.5383], ["S", "4e", 0.1678, 0.1604, 0.5877]], "relaxed_in": "r²SCAN+rVV10", "starting_structure": "a calculated one from the Alexandria database"}, "values": {"net_doping_per_cm3": [1e+18, 1e+19, 1e+20, 1e+21], "seebeck_coefficient_microvolt_per_K": {"300 K": [-477, -282, -113, -23], "600 K": [-570, -373, -187, -49], "900 K": [-624, -427, -234, -76]}, "seebeck_coefficient_with_scattering_by_density_of_states_microvolt_per_K": {"300 K": [-430, -235, -66, -5], "600 K": [-513, -316, -132, -10], "900 K": [-565, -368, -177, -22]}, "seebeck_coefficient_by_axis_microvolt_per_K": {"best conducting": {"300 K": [-477, -282, -115, -20], "600 K": [-572, -375, -189, -42], "900 K": [-624, -426, -233, -65]}, "second": {"300 K": [-471, -276, -102, -26], "600 K": [-555, -358, -170, -51], "900 K": [-609, -411, -220, -77]}, "third": {"300 K": [null, null, -126, -30], "600 K": [-592, -395, -208, -69], "900 K": [-652, -454, -261, -106]}}, "conductivity_over_relaxation_time_1e18_per_ohm_m_s": {"300 K": [0.059, 0.58, 5.3, 33], "600 K": [0.051, 0.5, 4.7, 31], "900 K": [0.043, 0.43, 4.1, 28]}, "conductivity_over_relaxation_time_by_axis_1e18_per_ohm_m_s": {"best conducting": {"300 K": [0.1, 1.0, 9.3, 60], "600 K": [0.089, 0.89, 8.4, 55], "900 K": [0.077, 0.76, 7.3, 49]}, "second": {"300 K": [0.053, 0.52, 4.6, 21], "600 K": [0.042, 0.41, 3.7, 20], "900 K": [0.033, 0.33, 3.0, 18]}, "third": {"300 K": [null, null, 2.2, 19], "600 K": [0.021, 0.21, 2.1, 18], "900 K": [0.02, 0.2, 2.0, 17]}}, "fermi_level_above_the_conduction_band_bottom_eV": {"300 K": [-0.08, -0.02, 0.07, 0.32], "600 K": [-0.22, -0.1, 0.04, 0.3], "900 K": [-0.38, -0.2, -0.01, 0.28]}, "conductivity_mass_in_electron_masses": {"300 K": [0.48, 0.48, 0.53, 0.85], "600 K": [0.56, 0.56, 0.6, 0.9], "900 K": [0.65, 0.65, 0.68, 1.0]}, "seebeck_mass_in_electron_masses": {"300 K": [0.88, 0.88, 0.9, 0.77], "600 K": [0.91, 0.91, 0.92, 0.83], "900 K": [0.92, 0.92, 0.92, 0.88]}, "highest_power_factor_over_relaxation_time_1e10_W_per_m_K2_s": {"300 K": 6.9, "600 K": 17, "900 K": 26}, "doping_at_that_power_factor_per_cm3": {"300 K": 6e+19, "600 K": 2e+20, "900 K": 3e+20}, "seebeck_coefficient_at_that_power_factor_microvolt_per_K": {"300 K": -144, "600 K": -151, "900 K": -164}, "gap_of_these_bands_eV": 2.08}, "ground_state": {"method": "r²SCAN+rVV10", "program": "dft", "energy_above_hull_meV_per_atom": 94, "magnetic_order": "none"}, "notes_on_the_results": {"notes": ["The bands are r²SCAN's, corrected by a fit to HSE06's own levels at 37 k-points. Near the edges the fit misses a point that is left out of it by about 5 meV, on average.", "The bands have a gap of 2.08 eV, against a gap of 1.61 eV in r²SCAN with spin–orbit coupling.", "Within 0.3 eV of their bottom, the conduction bands have minima at a point near k = (0.18, 0, −0.05) (2 valleys). Here k is in the reciprocal axes of the conventional cell. Valleys with a barrier of under 15 meV between them count as one. Where two bands cross, the interpolation can make the crossing look like a valley.", "The sums count the calculated bands' states within 1.2 eV of the band edges, with BoltzTraP2's limit on the Fermi function's argument (fd._FD_XMAX) set to 60. For the second set, our script finds the mean squared velocity at each energy in bins of 0.005 meV, on up to eight randomly shifted k-meshes.", "BoltzTraP2 interpolated the bands from 812 k-points that symmetry leaves distinct, and misses further points near the edges by about 1 meV. The crystal's lattice planes lie up to 8.6 Å apart, so each k-point near a band edge was put on a line of 12 across the zone, at right angles to those planes. As a check, the sums were repeated with lines of half as many, and with a Fourier series that is smoother from one line to the next, each time with other random shifts. That changes the given tables of Seebeck coefficients and conductivities by 4% or less, with a coefficient's size taken as at least 86 μV/K and at most 500. Any that it changes by over 5%, or doesn't give, is null, as is an axis's coefficient wherever its conductivity is. So is any mass or power factor that rests on one, or itself changes by over 10%, or whose best doping isn't settled."]}, "run_times": {"this_property": ["r²SCAN single point, 2 runs (12 atoms): 12 s (36 k-points) and 23 s (120 k-points) on 4 vCPUs (AMD EPYC).", "r²SCAN single point with band energies (12 atoms, 36 k-points, bands at 100 k-points): 11 s on 16 vCPUs (AMD EPYC).", "r²SCAN single point with band energies, 2 runs (12 atoms, 36 k-points): 15 s (bands at 15 k-points) and 19 s (bands at 30 k-points) on 4 vCPUs (AMD EPYC).", "r²SCAN+SOC single point with band energies, 8 runs (12 atoms, 36 k-points): from 13 s (bands at 7 k-points) to 37 s (bands at 73 k-points) on 16 vCPUs (AMD EPYC), summing to 3.8 min.", "Gaussian-process model of a hybrid's correction to the bands, 3 runs: 2 s each on 4 vCPUs (AMD EPYC), summing to 6 s.", "HSE06+SOC single point with band energies, 2 runs (12 atoms, 12 k-points, light settings): 2.0 min (bands at 12 k-points) and 2.8 min (bands at 18 k-points) on 16 vCPUs (AMD EPYC).", "r²SCAN+SOC single point with band energies, 5 runs (12 atoms, 36 k-points): from 39 s (bands at 88 k-points) to 89 s (bands at 87 k-points) on 16 vCPUs (Intel Xeon), summing to 4.4 min.", "BoltzTraP2, band interpolation and Boltzmann transport, 3 runs (12 atoms, 10 bands): from 16 s (812 irreducible k-points) to 23 s (616 irreducible k-points) on 4 vCPUs (AMD EPYC), summing to 59 s.", "BoltzTraP2, band interpolation and search for valleys (12 atoms, 10 bands, 380 irreducible k-points): 6 s on 4 vCPUs (AMD EPYC).", "Together these used 3.7 vCPU-hours."]}}